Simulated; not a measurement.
{"formula": "RhSn", "space_group": "P6_3/mmc", "property": "Mössbauer parameters", "of": {"nucleus": "119Sn"}, "method": {"name": "r²SCAN", "program": "dft", "known_error": "In our tests its isomer shifts missed 27 measured ones by 0.12 mm/s on average, and its splittings were typically a quarter off, and too large for tin(II)."}, "notes": ["The parameters are for atoms at rest. Velocities are for the γ ray of 23.87 keV. The splitting has the sign of eQVzz, for the excited level's tabulated quadrupole moment Q of −132 mb (Stone, IAEA, INDC(NDS)-0833, 2021).", "The isomer shift is against CaSnO₃ or SnO₂, from the density at the nucleus by a straight line that is fitted to the measured shifts of 27 sites. How well it ranks similar crystals hasn't been tested.", "Spin–orbit coupling is left out, which can move the gradients at and beside Sn. In our tests it moved some heavy elements' by next to nothing, and Bi's in Bi₂Se₃ by over half."], "caution": "The crystal's structure or ground state is in some doubt; see the notes after the results.", "structure": {"cell": {"a": 3.915, "c": 5.738}, "sites": [["Rh", "2a", 0, 0, 0], ["Sn", "2c", "1/3", "2/3", 0.25]], "relaxed_in": "r²SCAN", "starting_structure": "a calculated one from the Alexandria database"}, "values": {"sites": {"Sn": {"isomer_shift_mm_per_s": 1.81, "quadrupole_splitting_mm_per_s": -0.5, "Vzz_1e21_V_per_m2": 6.01, "asymmetry": 0, "Vzz_axis": "along c"}}}, "ground_state": {"method": "r²SCAN", "program": "dft", "energy_above_hull_meV_per_atom": 11, "magnetic_order": "none"}, "notes_on_the_results": {"notes": ["By Löwdin's projections, Sn's valence shell holds 1.42 s and 2.46 p electrons, of which the p orbital along the axis of Vzz holds 0.79 electrons, and the two across it 0.83 each on average. These counts move charge from anions to cations, so they compare only between sites with like neighbours, and to about 0.03 electron. In our tests an imbalance of under 0.2 electron followed the gradient poorly. In a few test crystals an s electron was worth about +3.6 mm/s of shift, and a p electron −0.4.", "The remaining notes are on the crystal's structure and ground state.", "The crystal lies 11 meV per atom above another structure of this formula, one built by analogy with a form of RhGe, in space group Pnma."]}, "run_times": {"this_property": ["r²SCAN single point with electric field gradients (4 atoms, 16,820 k-points): 17 s on 16 vCPUs (Intel Xeon).", "r²SCAN single point with electric field gradients (4 atoms, 6,174 k-points): 32 s on 4 vCPUs (Intel Xeon).", "r²SCAN single point (4 atoms, 3,468 k-points): 23 s on 4 vCPUs (Intel Xeon).", "Together these used 8.2 vCPU-minutes."]}}